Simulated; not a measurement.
{"formula": "GaAs", "space_group": "F-43m", "property": "the band gap in the modified Becke–Johnson potential, a semilocal stand-in for a hybrid", "method": {"name": "the mBJ potential, starting from the crystal as relaxed in r²SCAN", "program": "VASP 6.6.1", "run_in": "mBJ", "in_general": "Tran and Blaha's potential (2009) is made for gaps. It is self-consistent on the ground state's structure and magnetic order, without spin–orbit coupling. In our tests against measured gaps, it erred by 0.2 eV without bias for 29 common s–p semiconductors, where r²SCAN was 0.55 too low. mBJ averaged 0.7 too low for wide-gap insulators, 0.4 for empty d shells and 1.3 for copper(I). Open d shells can be far off. VASP gives the potential and its levels, and our own scripts find the band edges.", "caveats": ["The authors of mBJ fitted its two parameters to the measured band gaps of 23 solids, and this crystal may have been among them."]}, "structure": {"cell": {"a": 5.666}, "sites": [["Ga", "4a", 0, 0, 0], ["As", "4c", 0.25, 0.25, 0.25]], "relaxed_in": "r²SCAN", "starting_structure": "a measured one from the Crystallography Open Database"}, "values": {"band_gap_in_mBJ_in_eV": 1.56, "excess_of_the_least_direct_gap_over_the_band_gap_in_mBJ_in_eV": 0}, "notes_on_the_results": {"notes": ["Band gap in mBJ, by VASP, on the structure that r²SCAN gave: 1.56 eV, direct, at Γ.", "The potential's strength c, which follows from the cell's mean of |∇ρ|/ρ, is 1.23. Becke and Johnson's own potential has c = 1.", "Band gap in r²SCAN itself, by our DFT code in the ground state: 0.96 eV, direct, at Γ."]}, "run_times": {"this_calculation": ["VASP, mBJ ground state and band-edge search (2 atoms, 7×7×7 k-mesh): 34 s on 16 vCPUs (Intel Xeon)."]}}